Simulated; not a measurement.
{"formula": "Sc2CoCuSn2", "space_group": "P3m1", "property": "magnetocrystalline anisotropy and orbital moments", "method": {"name": "r²SCAN with spin–orbit coupling, in the projected form, by second variation, summed by tetrahedra", "program": "dft", "known_error": "On 20 ferromagnetic metals in our tests, given their measured structures and orders, it had the measured easy direction for 16 and the anisotropy constant within a factor of two for 10, but another order can reverse its sign. r²SCAN has no unique form for spins that can tilt. On 60 random magnets with small cells, in the DFT code but with smearing, older PAW data and coarser k-meshes, the spin–orbit part in its multicollinear form, which we trust less, differed from the projected form's by a median of 21%, and had the other sign for 6. In the projected form, second variation came within 10% of self-consistent runs for 56 of the 58 of those that had both."}, "notes": ["The anisotropy is for 0 K, and includes the dipolar energy. We haven't tested the orbital moments against measurements.", "An element's sites are numbered as they come in the structure.", "The remaining notes are on the crystal's structure and ground state.", "r²SCAN puts the magnetic metals Cr, Fe and Co too low in energy beside many of their compounds, so one that has been made can seem unstable, most of all where that element is among its competing phases.", "A non-collinear magnetic order, of which none was calculated, may be lower.", "r²SCAN can give a metal moments that are too large, or that the real one lacks, and can choose the wrong order."], "caution": "The crystal's structure or ground state is in some doubt; see the notes after the results.", "values": {"anisotropy_constant_MJ_per_m3": 0.16, "anisotropy_energy_meV_per_magnetic_atom": 0.11, "easy_axis": "[−0.37 −0.73 1]", "hard_axis": "[0.50 1 0.23]", "direction_is_clear_of_the_k_point_error": true, "orbital_moments_μB": {"spins along [−0.37 −0.73 1]": {"Co": 0.086}, "spins along a": {"Co": 0.086}}}, "structure": {"cell": {"a": 4.39, "c": 6.779}, "sites": [["Sc", "1a", 0, 0, 0], ["Sc", "1a", 0, 0, 0.4893], ["Co", "1b", "1/3", "2/3", 0.1793], ["Cu", "1c", "2/3", "1/3", 0.6629], ["Sn", "1b", "1/3", "2/3", 0.7668], ["Sn", "1c", "2/3", "1/3", 0.2598]], "relaxed_in": "r²SCAN", "starting_structure": "a calculated one, made by putting other elements into a structure from the Materials Project or the Crystallography Open Database and relaxing it with the learned potential PET-OMat"}, "ground_state": {"method": "r²SCAN", "program": "dft", "energy_above_hull_meV_per_atom": 41, "magnetic_order": "antiferromagnetic"}, "notes_on_the_results": {"notes": ["In the calculated order, spins are opposed in 2/3 of the Co–Co pairs at 4.39 Å. The real crystal's pattern can be another.", "Spin–orbit coupling is added to the collinear state by second variation. In r²SCAN the spin moments within atomic spheres are Sc1 ±0.04, Co ±1.56 μB.", "The easiest direction is [−0.37 −0.73 1]. Spins along a cost 0.113 meV per magnetic atom more, and along [0.50 1 0.23], the hardest, 0.233. The barrier between the first two is K = 0.159 MJ/m³, to within about 0.009 from the k-points and how they are summed. The order has less symmetry than the crystal, and this is for the domain whose spins are reversed by the shortest step along [110] and kept by that along a.", "In meV per magnetic atom, the energy along a less that along [−0.37 −0.73 1] is made of +0.110 from spin–orbit coupling in second variation with smearing, +0.003 from removing the smearing and −0.001 from the dipolar fields between the atoms (without a sample's shape). Half the change in each element's spin–orbit energy is Sc +0.004, Co +0.058, Cu +0.005, Sn +0.039. That splits what two elements cause together equally between them, and would add up to the first part if second order were exact.", "Orbital moments are means over a site's atoms, projected on orthogonalised (Löwdin) atomic orbitals, in second variation, and positive where parallel to the atom's spin.", "The dipolar part is summed over the spin density of the run without spin–orbit coupling. It leaves out each atom's field on itself, taking an atom to be all the points that lie nearest to it. With touching spheres as the atoms, it would be +0.000 meV per magnetic atom, in place of −0.001.", "In its projected form, r²SCAN sees the spin density only along the direction that is being tested, so a tilt of the spins away from that direction has no exchange field.", "The finest k-mesh has 1,800 points. The directions' energies are summed on it by tetrahedra, which have no smearing but converge more slowly with the k-mesh. The density, the spin and orbital moments and the elements' shares have a Gaussian smearing of 0.1 eV. The PAW data and the cutoff, of 561 eV, are the defaults of the DFT code.", "The remaining notes are on the crystal's structure and ground state.", "In its magnetic order, a distortion shifts atoms by up to 0.01 Å, which is averaged out in the structure that is given."]}, "run_times": {"this_property": ["r²SCAN single point (12 atoms, 225 k-points, spin-polarised): 29 s on 8 vCPUs (Intel Xeon).", "NumPy and SciPy, dipolar sum over the spin density: 2 s on 8 vCPUs (Intel Xeon).", "r²SCAN single point with force-theorem magnetic anisotropy, continued from the converged state (12 atoms, 225 k-points, 1,800-point k-mesh for the non-self-consistent bands, spin-polarised): 6.0 min on 8 vCPUs (Intel Xeon).", "Together these used 52 vCPU-minutes."]}}